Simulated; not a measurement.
{"formula": "Hf2InC", "space_group": "P6_3/mmc", "property": "the elastic constants, and the bulk, shear and Young's moduli, in a hybrid", "method": {"name": "small strains in a hybrid, starting from the crystal as relaxed in HSEsol", "program": "dft", "run_in": "HSEsol", "as_run": ["The DFT code strained the relaxed crystal in HSEsol. Its stresses are corrected for a coarse k-mesh by runs of r²SCAN. r²SCAN has next to no gap there, so a second coarse mesh checks that correction."], "in_general": "The crystal is strained slightly along each independent direction, in the hybrid that relaxed it and its own magnetic order. Each cell's atoms are relaxed on a coarse k-mesh, and r²SCAN's change of stress on a fine one corrects for that, except in a magnetic or correlated insulator, or where a strain nearly closes r²SCAN's gap. The moduli are Hill's means at 0 K. The DFT code relaxes the crystal and each strained cell's atoms, and gives the stresses. Our own scripts combine them and fit the constants.", "caveats": ["Those differ slightly, which adds to the error of any difference between the runs, and can by itself fail a check."]}, "structure": {"cell": {"a": 3.292, "c": 14.693}, "sites": [["Hf", "4f", "1/3", "2/3", 0.5823], ["In", "2c", "1/3", "2/3", 0.25], ["C", "2a", 0, 0, 0]], "relaxed_in": "HSEsol", "starting_structure": "a calculated one from the Materials Project"}, "values": {"bulk_modulus_in_GPa": 148, "shear_modulus_in_GPa": 110, "Young's_modulus_in_GPa": 264}, "notes_on_the_results": {"notes": ["The DFT code strained the relaxed crystal in HSEsol. Its stresses are corrected for a coarse k-mesh by runs of r²SCAN. r²SCAN has next to no gap there, so a second coarse mesh checks that correction.", "Elastic constants in GPa (atoms relaxed under strains of about 2%, x along a and y in the plane of a and b): C₁₁ = 314, C₁₂ = 69.5, C₁₃ = 69.7, C₃₃ = 283, C₄₄ = 97.6.", "A polycrystal, by Hill's mean: bulk modulus 148 GPa, shear modulus 110 GPa, Young's modulus 264 GPa, Poisson's ratio 0.20.", "With 128 k-points on the coarse mesh in place of 98, the bulk and shear moduli are 148 and 109 GPa, and single strains' stiffnesses move by up to 2%.", "Held at HSEsol's lattice and not its own, and with its atoms relaxed, r²SCAN gives a bulk modulus of 152 GPa and a shear modulus of 106 GPa."], "on_the_method": {"caveats": ["With 128 k-points on the coarse mesh in place of 98, the bulk and shear moduli are 148 and 109 GPa, and single strains' stiffnesses move by up to 2%."]}}, "run_times": {"this_calculation": ["r²SCAN relaxation in a fixed cell for the elastic constants, 5 runs (8 atoms, 2,205 k-points): from 27 s to 4.0 min (both of those: 4 steps) on 16 vCPUs, summing to 9.0 min.", "HSEsol relaxation in a fixed cell for the elastic constants, 4 runs (8 atoms, 98 k-points, 3 steps): 60 s to 3.2 min each on 16 vCPUs, summing to 7.2 min.", "r²SCAN single point for the elastic constants, 8 runs (8 atoms): from 3 s (98 k-points) to 18 s (128 k-points) on 4 vCPUs, summing to 1.7 min.", "r²SCAN single point for the elastic constants, 2 runs (8 atoms, 2,205 k-points): 43 to 46 s each on 4 vCPUs (Intel Xeon).", "r²SCAN single point for the elastic constants, 2 runs (8 atoms, 2,205 k-points): 22 to 41 s each on 16 vCPUs.", "HSEsol single point for the elastic constants, 4 runs (8 atoms, 128 k-points): 27 to 54 s each on 16 vCPUs, summing to 3.0 min.", "Together these used 5.6 vCPU-hours."]}}